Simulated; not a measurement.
{"formula": "Ba2VO(PO4)2", "space_group": "C2/c", "property": "magnetic ordering temperature, exchange couplings and magnons", "method": {"name": "r²SCAN+U (U = 1 eV on V) fit to collinear orders' energies, with a classical Monte Carlo", "program": "The DFT code and UppASD 6.0.2", "known_error": "On oxides and fluorides with a U it was mostly too low, and came within a quarter of the measured ordering temperature for 7 of 9 in our first test but only 1 of 11 in a second, where it gave 0.1 to 2 times the measured one, and it was far too high for a ferromagnetic iodide."}, "notes": ["These values belong to the calculated collinear order, which may well not be the real one, and another order would have others.", "The couplings are from the energies of collinear orders, with the relaxed crystal held. 15 runs were made, in cells of up to 56 atoms. The k-meshes have 12 to 24 points.", "The model leaves out anisotropy, which can hold a collinear order against a small gain.", "The Curie–Weiss temperature is much rougher than an ordering temperature, and can have the wrong sign where couplings compete.", "A coupling's neighbours are the number of such pairs that an atom of its first site has, on average.", "With the same couplings, quantum spins S would have mean-field and Curie–Weiss temperatures (S + 1)/S times as large as these classical ones.", "With a U the couplings and magnons may still be too strong. Classical spins order too low, which can hide that in the temperature.", "The remaining notes are on the crystal's structure and ground state.", "A measured crystal that otherwise matches it is reported with a distortion to a lower symmetry, which the calculated one lacks.", "r²SCAN+U can choose the wrong magnetic order, or give one to a crystal that really has none.", "A U can give moments to a compound with one d electron that really has none, as it does the metal SrVO₃, and VO₂, whose ions really pair."], "caution": "Some of these results are doubtful; see the notes after them.", "values": {"curie_temperature_K": null, "mean_field_temperature_K": 1.6, "curie_weiss_temperature_K": 1.6, "model_keeps_the_order": false, "magnon_bandwidth_meV": null, "mean_spins_with_what_they_induce_μB": {"V": 1.0}, "chief_couplings": [{"pair": "V–V", "distance_Å": 4.78, "neighbours": 2, "J_meV": 0.21}, {"pair": "V–V", "distance_Å": 5.48, "neighbours": 2, "J_meV": 0.0}, {"pair": "V–V", "distance_Å": 6.71, "neighbours": 2, "J_meV": 0.0}, {"pair": "V–V", "distance_Å": 9.12, "neighbours": 2, "J_meV": 0.0}]}, "structure": {"cell": {"a": 17.633, "b": 5.483, "c": 9.453, "beta": 110.28}, "sites": [["Ba", "8f", 0.1628, 0.0183, 0.3271], ["V", "4e", 0, 0.5655, 0.25], ["P", "8f", 0.1306, 0.4688, 0.5743], ["O", "4e", 0, 0.8626, 0.25], ["O", "8f", 0.0556, 0.401, 0.4351], ["O", "8f", 0.1037, 0.4868, 0.7149], ["O", "8f", 0.1694, 0.29, 0.0582], ["O", "8f", 0.1909, 0.2572, 0.6016]], "relaxed_in": "r²SCAN+U (U = 1 eV on V)", "starting_structure": "a calculated one from the Materials Project"}, "ground_state": {"method": "r²SCAN+U", "program": "dft", "energy_above_hull_meV_per_atom": 0, "magnetic_order": "ferromagnetic", "kind_of_order_is_decided_in_this_method": false}, "notes_on_the_results": {"notes": ["They are fitted to E = −Σ J e·e over pairs of unit vectors, so a positive J favours parallel spins. There are 6 couplings, out to 9.2 Å, which take in those of longer bonds. Of the couplings, 2 are too small to tell from none, and taken as none. The fit has no separate term for one bond within that reach. The fit misses the energies by 0.00 meV per spin, where those energies span 0.42 meV per spin.", "All of one atom's couplings add up to: V +0.42 meV.", "Cooled in UppASD, the model ends in another collinear order, under 0.01 meV per spin below this order. That gain is 0.9% of the cooled state's energy. In that state the V–V pairs at 9.12 Å that are parallel in this order have a mean cosine of −1.00.", "In a classical Monte Carlo (UppASD) the cooled state orders at 0.26 K, against 1.6 K in mean field. Since that state isn't the collinear order that was calculated, only the mean-field figure, which is nearly the same for both, is given as a value. Its couplings of over a twentieth of the strongest join the spins only into chains. The Monte Carlo's figure then rests on what little holds the order together, and on the shape of the sample that was simulated, so it isn't given as a value. Whether and where the real crystal orders would also depend on quantum fluctuations and on the anisotropy, which is left out.", "The remaining notes are on the crystal's structure and ground state.", "The magnetic order is undecided, since the lowest states are too close to rank with confidence."]}, "run_times": {"this_property": ["r²SCAN+U single point, 15 runs (spin-polarised): from 9 s (28 atoms, 24 k-points) to 26 s (56 atoms, 24 k-points) on 16 vCPUs (AMD EPYC), summing to 4.9 min.", "UppASD, classical Heisenberg Monte Carlo temperature scan with the model's ground state (2 spins and 8 couplings per cell, supercells of some thousands of spins): 31 s on 16 vCPUs (AMD EPYC).", "Together these used 87 vCPU-minutes."]}}